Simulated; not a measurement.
{"formula": "Na4HgP2", "space_group": "R-3m", "property": "infrared spectrum", "method": {"name": "r²SCAN+rVV10, from the harmonic vibrations at Γ and the Born charges, with the response to a field in r²SCAN", "program": "dft", "known_error": "In our tests of r²SCAN on 200 measured infrared and Raman lines of 41 crystals, half of the frequencies were within 1.6% and nine in ten within 7%, soft ones worst, but no intensity was compared with a measurement."}, "notes": ["By symmetry, the optical modes are 3A1g + 3Eg, seen in Raman spectra alone; and 3A2u + 3Eu, seen in infrared spectra alone.", "Only a few kinds of bond are examined in naming a mode's motion, so it may also stretch others.", "The lines are at their harmonic, transverse frequencies. Stability away from Γ wasn't calculated. Intensities are areas, averaged over directions and for a mole of the formula as it's written. A relative one has the largest as 100, and is null where symmetry forbids the line. Brackets give the direction of the field that is absorbed. Only the main shares of the kinetic energy are given.", "The values leave out spin–orbit coupling.", "The remaining notes are on the crystal's structure and ground state.", "Without spin–orbit coupling, a narrow gap in r²SCAN+rVV10 of a compound of Sb, Te, Hg or Tl can be too wide as well as too narrow."], "caution": "Some of these results are doubtful; see the notes after them.", "structure": {"cell": {"a": 4.949, "c": 25.442}, "sites": [["Na", "6c", 0, 0, 0.2066], ["Na", "6c", 0, 0, 0.4019], ["Hg", "3a", 0, 0, 0], ["P", "6c", 0, 0, 0.0937]], "relaxed_in": "r²SCAN+rVV10", "starting_structure": "a measured one from the Crystallography Open Database"}, "values": {"infrared_active_lines": 6, "strongest_line_cm-1": 336, "its_intensity_km_per_mol": 714, "total_intensity_km_per_mol": 1611, "highest_polar_longitudinal_frequency_cm-1": 377, "lines": [{"frequency_cm-1": 52, "symmetry": "Eg", "relative_intensity": null, "raman_active": true, "kinetic_energy": "Na 50%, P 50%"}, {"frequency_cm-1": 74, "symmetry": "Eu (⊥ c)", "relative_intensity": 2, "raman_active": false, "kinetic_energy": "Hg 43%, Na 38%, P 19%"}, {"frequency_cm-1": 103, "symmetry": "A2u (∥ c)", "relative_intensity": 7, "raman_active": false, "kinetic_energy": "Na 83%"}, {"frequency_cm-1": 109, "symmetry": "A1g", "relative_intensity": null, "raman_active": true, "kinetic_energy": "Na 100%"}, {"frequency_cm-1": 160, "symmetry": "A1g", "relative_intensity": null, "raman_active": true, "kinetic_energy": "Na 100%"}, {"frequency_cm-1": 162, "symmetry": "A2u (∥ c)", "relative_intensity": 20, "raman_active": false, "kinetic_energy": "Na 90%"}, {"frequency_cm-1": 175, "symmetry": "Eu (⊥ c)", "relative_intensity": 8, "raman_active": false, "kinetic_energy": "Na 91%"}, {"frequency_cm-1": 185, "symmetry": "Eg", "relative_intensity": null, "raman_active": true, "kinetic_energy": "Na 93%"}, {"frequency_cm-1": 206, "symmetry": "Eg", "relative_intensity": null, "raman_active": true, "kinetic_energy": "Na 56%, P 44%"}, {"frequency_cm-1": 211, "symmetry": "Eu (⊥ c)", "relative_intensity": 89, "raman_active": false, "kinetic_energy": "P 54%, Na 46%"}, {"frequency_cm-1": 336, "symmetry": "A2u (∥ c)", "relative_intensity": 100, "raman_active": false, "kinetic_energy": "P 80%, Hg 19%", "motion": "stretches Hg–P antisymmetrically"}, {"frequency_cm-1": 345, "symmetry": "A1g", "relative_intensity": null, "raman_active": true, "kinetic_energy": "P 99%", "motion": "stretches Hg–P symmetrically"}]}, "measured": ["The measured highest infrared-active phonon that isn't an LO mode is 350 cm⁻¹, the highest infrared-active mode, by far-infrared spectroscopy, on a powder pressed in polyethylene (Eisenmann and Somer, Zeitschrift für Naturforschung B, 1989).", "A measured frequency includes anharmonicity, which a harmonic one leaves out, and a mode that the measurement doesn't see can lie higher."], "ground_state": {"method": "r²SCAN+rVV10", "program": "dft", "energy_above_hull_meV_per_atom": 0, "magnetic_order": "none"}, "notes_on_the_results": {"notes": ["The second strongest line, at 211 cm⁻¹, is 89% as strong as the strongest, so a small error could make them change places.", "The Born charges, as means over directions and each element's atoms, are 1.00 for Na, 0.43 for Hg and −2.22 for P. A line's dipole needn't follow from the mean Born charges, since their principal values run from 0.55 to 1.50 for Na, from −0.56 to 2.40 for Hg and from −3.25 to −1.70 for P."]}, "run_times": {"this_property": ["r²SCAN+rVV10 finite-difference Γ-point phonons with their ground state (7 atoms, 196 k-points): 28 s on 16 vCPUs (AMD EPYC).", "r²SCAN DFPT permittivity and Born charges with their ground state (7 atoms, 196 k-points, further k-points of its own for the field's response): 16 s on 16 vCPUs (AMD EPYC).", "Together these used 12 vCPU-minutes."]}}